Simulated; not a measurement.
{"property": "capture of carriers at a defect's level", "host": "monoclinic HfO₂", "formula": "HfO2", "space_group": "P2_1/c", "defect": "C on a site of O next to an interstitial Li", "symbol": "C_O–Li_i", "level": "(+3/+2)", "lies_on": "site 2 of O's 2 kinds (3 Hf at a mean 2.08 Å in the crystal)", "method": "Every value is calculated by DFT, and not measured, in our plane-wave PAW DFT code. Each is under its method's name: the screened hybrid HSE06; DD-r²SCAN, which is r²SCAN with a share of 1/ε∞ = 0.22 of unscreened exact exchange; the middle-range hybrid HISS; or plain r²SCAN, whose gap is too narrow. The cell has 144 sites, on r²SCAN's lattice, with one mean-value k-point and smooth cutoffs centred on 510 eV (HSE06 and HISS) and 540 eV (DD-r²SCAN and r²SCAN). Each charge's start came from a search of many sites, shapes and spins in r²SCAN and HSE06, on an earlier build. HSE06 relaxed those starts. To find two states that a downhill path joins, one charge's structure is then given the other charge and relaxed. Each method relaxed both states at those spins, and followed each along the line through the minima, with closed shells kept unpolarised. Lower electronic states were searched for at both minima's structures, and not at the other points. The points take a looser SCF tolerance than the default, which moved a test's energy by under 0.2 meV. Where the carrier leaves its orbital on the defect, the difference of the two curves is extended as a straight line. Levels have Kumagai and Oba's correction (Phys. Rev. B 89, 195205), and count from that method's own band edges. The ions beyond the cell are added, as a second vibration that a point charge displaces, to the relaxation energies, Huang–Rhys factors, light, barriers and cross-sections. Cross-sections follow Alkauskas, Yan and Van de Walle (Phys. Rev. B 90, 075202), on each method's anharmonic curves. All take HSE06's electron–phonon coupling with the bands within 26 meV of the edge, uncorrected for the cell's charge, and a point charge's Sommerfeld factor at HSE06's harmonic mean mass. That analysis is by our own code. There is no spin–orbit coupling, dispersion term, vibrational entropy or narrowing of the gap by vibrations.", "lab_check": {"result": "This kind missed most of the marks that were set before it was compared with measurements. Only its levels passed. The figures are HSE06's, mostly for Si, Ge and GaN, and no gate oxide or silicon nitride was checked.", "levels": "Passed in HSE06 and DD-r²SCAN, and missed in the other two. 55 of 57 were found, and missed by 0.13 eV on average (10% of the gap), and by up to 0.67. DD-r²SCAN's missed by 0.13, HISS's by 0.18 and r²SCAN's by 0.28. Differences within a host missed by 0.14 eV, which is 90% of their mean size, though those over 0.2 eV had the right sign in 93% of pairs. The only three in oxides (Ga₂O₃ and ZnO) were all about 0.4 eV too shallow (34 to 71% of their depth). HSE06's gaps of GaN and AlN are 8% too narrow, and the other hybrids' 5 to 16% too wide. Oxides' gaps may be further off.", "relaxation_energies": "Missed. 20 were too large by 0.17 eV on average (53% of the measured mean), as an offset and not a factor, and the other hybrids' were larger still. In GaN about 0.07 eV of that comes from how the measured ones are defined. Changes within a host were good to 28%, and those over 0.1 eV had the right sign in 96% of pairs. Ten phonon energies were 37% too low, largely as they leave out the ions beyond the cell.", "light": "Missed. All 16 energies were too low, by 0.45 eV on average (17%; DD-r²SCAN's missed by 12% and HISS's by 11%) and by up to 1.3 in ZnO, though changes over 0.2 eV within a host all had the right sign. Ten widths in GaN were within 11% on average, but their order was unreliable.", "cross_sections": "Missed badly. 30 of 44 got a value. The 16 that release under three times their relaxation energy were off by a median factor of 10, and by up to 10⁵. The other 14 were off by a median factor of about 6,000, and by up to 10¹⁰ or more, nearly all too low, as were all 7 at attractive centres.", "barriers": "Missed. The cross-sections' own had a value for only 11, which missed by 0.02 eV on average, or as much as their size. Of the 16 classical barriers on the curves, 8 were under 0.1 eV, and the rest were 0.12 to 2.3 eV. So a high barrier or a small cross-section here doesn't show that the real capture is slow."}, "known_error": "A random sample, of 69 levels of 25 defects, was repeated in HSE06 in a cell about twice as large, at one k-point. In gaps over 2 eV the levels moved by 0.3% of the gap on average, the relaxation energies by 1.5% of their mean and the barriers by 5% of theirs. In narrower gaps those were 1.3%, 7% and 27%, the last mostly in a few cases. Cross-sections typically moved under twofold, but at worst by over 10⁵ (in Ge). By the later, fuller set of those repeats, about one in nine distances between the minima, and one in seven Huang–Rhys factors, moved by 10% or more. Searching 26 crossings in all coordinates changed their barriers by about 20% of their mean, and lowered 5 by over 0.1 eV. In a small cell, VASP's HSE06 repeated 172 sums of the two relaxation energies to 0.3% of their mean in the wider gaps, and to 0.5% in the narrower. In one more it ended in another electronic state, and was 55% higher. A barrier that rests on an extended curve is rough. Searching 61 defects again, with three times the random moves, found a lower state at 7 of their 183 stable charges (4%).", "definitions": "Q is the mass-weighted distance along the straight line from the higher charge's minimum (x = 0) to the lower's (x = 1). A charge's relaxation energy is its energy at the other's structure above its own minimum. Its phonon energy is from the cell's curvature along Q about that minimum, and its Huang–Rhys factor counts the phonons in its relaxation. A barrier on the curves is the least classical energy at which the two states meet, with the carrier at its band's edge. Tunnelling or a crossing off the line can make a real activation energy far lower, and a repulsive centre's field adds to it. Marcus's is (released − λ)²/4λ, for the mean relaxation energy λ, where the two are within twofold. A capture is inverted if it releases more than the final charge's relaxation energy. Light's energies are vertical ones, between the level and that band's edge. They're given where they lie in the gap and both charges keep the carrier on the defect, and don't show that it glows. A width is at half height, for a Gaussian. It takes one vibration along the line for all those in the cell, and so is narrower than they would give wherever soft and stiff ones both take part. A cross-section is for direct capture by many phonons alone, into one final structure, and is the coefficient over √(3kT/m), with the density-of-states mass. It leaves out capture through excited or hydrogen-like states, other vibrations, Auger capture and light, so a real one can be far larger. The carrier is taken to be in its band, though many oxides trap holes by themselves. A host's atom between the sites, with an empty site beside it, has sometimes just swung aside by about 1 Å, with its bonds whole. A small v is a vacancy.", "notes_with_values_in_HSE06_unless_they_name_another_method": ["In this host HSE06 traps a hole with no defect, about 0.11 eV from its band's edge. So a defect binds one only by as much as its level is deeper than that.", "Some of these results are doubtful; see the notes after them."], "band_gap_eV": {"HSE06": 5.72, "DD-r²SCAN": 6.58, "HISS": 6.58, "r²SCAN": 4.59}, "level_above_valence_band_eV": {"HSE06": 4.85, "DD-r²SCAN": 5.33, "HISS": 5.56, "r²SCAN": 4.02}, "distance_between_the_minima_u½Å": {"HSE06": 3.02, "DD-r²SCAN": 3.07, "HISS": 3.1, "r²SCAN": 2.83}, "longest_move_of_an_atom_Å": {"HSE06": 0.15, "DD-r²SCAN": 0.16, "HISS": 0.16, "r²SCAN": 0.15}, "part_of_each_relaxation_energy_from_ions_beyond_the_cell_eV": 0.28, "states": [{"charge": 3, "net_spin_μB": 0, "structure_in_HSE06": "One C lies between the sites, with 2 O at 1.44 to 1.50 Å and 4 Hf at 2.43 to 2.73 Å. One Li lies between the sites, with 5 O at 1.81 to 2.29 Å and 5 Hf at 2.66 to 2.85 Å. A 3-fold site of O is empty, 1.17 Å from the C and 2.68 Å from the Li. Those two atoms are 2.60 Å apart. Of the host's other atoms, these have drawn apart: Hf–O from 2.25 to 2.93 Å.", "relaxation_energy_eV": {"HSE06": 1.16, "DD-r²SCAN": 1.24, "HISS": 1.29, "r²SCAN": 1.04}, "phonon_energy_meV": {"HSE06": 28, "DD-r²SCAN": 29, "HISS": 30, "r²SCAN": 28}, "Huang_Rhys_factor": {"HSE06": 34.0, "DD-r²SCAN": 36.0, "HISS": 37.0, "r²SCAN": 30.0}}, {"charge": 2, "net_spin_μB": 1, "structure_in_HSE06": "One C lies between the sites, with 2 O at 1.44 to 1.48 Å and 4 Hf at 2.39 to 2.84 Å. One Li lies between the sites, with 5 O at 1.81 to 2.27 Å and 4 Hf at 2.65 to 2.84 Å. A 3-fold site of O is empty, 1.07 Å from the C and 2.68 Å from the Li. Those two atoms are 2.53 Å apart. Of the host's other atoms, these have drawn apart: Hf–O from 2.25 to 2.98 Å.", "relaxation_is_a_rough_one_from_an_extended_curve_in": "HSE06, HISS and r²SCAN", "relaxation_energy_eV": {"HSE06": 0.82, "DD-r²SCAN": 0.84, "HISS": 0.94, "r²SCAN": 0.78}, "phonon_energy_meV": {"HSE06": 25, "DD-r²SCAN": 26, "HISS": 27, "r²SCAN": 24}, "Huang_Rhys_factor": {"HSE06": 25.0, "DD-r²SCAN": 25.0, "HISS": 28.0, "r²SCAN": 24.0}}], "electron_capture": {"reaction": "C_O–Li_i(+3) + e⁻ → C_O–Li_i(+2)", "centre": "attractive", "energy_released_eV": {"HSE06": 0.87, "DD-r²SCAN": 1.25, "HISS": 1.01, "r²SCAN": 0.57}, "barrier_rests_on_an_extended_curve_in": "HSE06, DD-r²SCAN, HISS and r²SCAN", "barrier_on_the_curves_eV": {"HSE06": 0.0, "DD-r²SCAN": 0.04, "HISS": 0.0, "r²SCAN": 0.02}, "Marcus's_barrier_eV": {"HSE06": 0.0, "DD-r²SCAN": 0.01, "HISS": 0.0, "r²SCAN": 0.03}, "emitted_light_eV": {"DD-r²SCAN": 0.4}, "absorbed_light_that_frees_the_carrier_eV": {"HSE06": 2.03, "DD-r²SCAN": 2.48, "HISS": 2.3, "r²SCAN": 1.6}, "doubts_on_the_cross_section": "A value over 2.7e-14 cm² passes what s-wave scattering allows at 300 K, so it only shows that the capture is very fast.", "direct_multiphonon_cross_section_at_300_K_cm²": {"HSE06": 1.3e-12, "DD-r²SCAN": 5.1e-13, "HISS": 1.2e-12, "r²SCAN": 5.9e-13}, "its_range_among_the_hybrids_in_decades": 0.4, "in_HSE06": {"coupling_eV_per_u½Å": 0.037, "coupling_taken_at": "C_O–Li_i(+2)", "Sommerfeld_factor_at_300_K": 31.0, "coefficient_at_300_K_cm³_per_s": 1.2e-05, "cross_section_cm²": {"150 K": 2.8e-12, "450 K": 7.7e-13}, "its_activation_energy_near_300_K_eV": -0.03}}, "hole_capture": {"reaction": "C_O–Li_i(+2) + h⁺ → C_O–Li_i(+3)", "centre": "repulsive", "energy_released_eV": {"HSE06": 4.85, "DD-r²SCAN": 5.33, "HISS": 5.56, "r²SCAN": 4.02}, "barrier_on_the_curves_eV": {"HSE06": "over 2.5", "DD-r²SCAN": "over 2.5", "HISS": "over 2.5"}, "Marcus's_barrier_eV": {"HSE06": "over 2.5", "DD-r²SCAN": "over 2.5", "HISS": "over 2.5", "r²SCAN": "over 2.5"}, "emitted_light_eV": {"HSE06": 3.69, "DD-r²SCAN": 4.1, "HISS": 4.28, "r²SCAN": 2.98}, "its_width_at_0_K_eV": {"HSE06": 0.53, "DD-r²SCAN": 0.55, "HISS": 0.56, "r²SCAN": 0.52}, "absorbed_light_that_frees_the_carrier_eV": {"DD-r²SCAN": 6.18}, "doubts_on_the_cross_section": "In HSE06 the capture releases over three times its relaxation energy, where one vibration gives far too little, and other routes usually take over. A point charge overstates the repulsion of so heavy or weakly screened a carrier.", "direct_multiphonon_cross_section_at_300_K_cm²": {"HSE06": "under 1e-24", "DD-r²SCAN": "under 1e-24", "HISS": "under 1e-24", "r²SCAN": "under 1e-24"}, "in_HSE06": {"coupling_eV_per_u½Å": 0.0045, "coupling_taken_at": "C_O–Li_i(+2)", "Sommerfeld_factor_at_300_K": 6.9e-06}}, "agreement_between_methods": {"the_level_lies": {"in the gap's upper half": "HSE06, DD-r²SCAN, HISS and r²SCAN"}, "the_lower_barrier_on_the_curves_is": {"the electron's": "HSE06, DD-r²SCAN, HISS and r²SCAN"}, "the_electron's_capture_is": {"inverted": "HSE06, DD-r²SCAN and HISS", "not inverted": "r²SCAN"}, "the_hole's_capture_is": {"inverted": "HSE06, DD-r²SCAN, HISS and r²SCAN"}, "range_of_λ_among_the_hybrids_as_percent_of_its_mean": 11}, "atoms_in_HSE06": {"orbital_that_takes_the_carrier": "By Löwdin's projections at x = 0.5 and one k-point, which can make like atoms differ, it has 30% on Hf5 (mostly d), 22% on Hf4 (mostly d) and 12% on Hf6 (mostly d), and 12% on the half of the atoms that is furthest from the defect.", "bonds_and_near_distances_that_change_most_Å_from_+3_to_+2": ["Hf5–Hf6 3.73 → 3.55", "Hf4–Hf6 3.62 → 3.46", "Hf4–Hf5 3.43 → 3.27", "Hf4–C1 2.732 → 2.842", "O11–Hf8 2.403 → 2.314", "O11–Hf7 2.224 → 2.136", "Hf2–C1 2.563 → 2.483", "Hf5–O1 2.363 → 2.442", "Hf4–O10 2.113 → 2.188"], "columns": "atom | place at x = 0, in Å from the defect's middle | move to x = 1, in Å | moments at x = 0 and 1, in μB | Bader charges likewise", "nearest_atoms": ["C1 | 0.70 0.43 0.59 | -0.10 -0.07 -0.01 | 0.00 0.02 | -0.03 -0.04", "Li1 | -0.77 0.07 -1.53 | 0.00 -0.01 -0.01 | 0.00 0.00 | 0.87 0.87", "O1 | -0.16 1.36 -0.08 | -0.05 -0.03 -0.03 | 0.00 0.00 | -1.32 -1.31", "O2 | 1.53 1.38 1.38 | -0.09 -0.09 -0.02 | 0.00 0.04 | -1.27 -1.32", "O3 | -0.04 1.26 -2.68 | 0.00 -0.01 -0.01 | 0.00 0.00 | -1.41 -1.41", "O4 | 0.45 -1.28 -1.66 | 0.00 -0.02 -0.03 | 0.00 0.00 | -1.41 -1.41", "O5 | -2.25 -0.85 -0.68 | -0.01 0.00 0.00 | 0.00 0.00 | -1.45 -1.45", "Hf1 | 1.28 -1.91 0.19 | -0.01 0.01 0.00 | 0.00 0.01 | 2.71 2.70", "Hf2 | -1.84 0.57 0.87 | -0.02 -0.01 0.00 | 0.00 0.01 | 2.66 2.64", "Hf3 | 0.77 0.15 3.00 | -0.03 -0.01 0.01 | 0.00 0.01 | 2.68 2.68", "O6 | -1.85 -0.96 -3.27 | 0.00 0.02 0.01 | 0.00 0.00 | -1.43 -1.43", "O7 | 2.27 -0.98 1.90 | -0.04 -0.01 0.01 | 0.00 0.00 | -1.39 -1.39", "O8 | -2.63 1.65 -0.90 | -0.02 0.00 -0.01 | 0.00 0.00 | -1.42 -1.42", "O9 | -0.96 1.23 2.62 | -0.03 -0.01 0.01 | 0.00 0.00 | -1.37 -1.37", "Hf4 | 3.43 0.54 0.59 | 0.00 0.10 0.05 | 0.00 0.23 | 2.75 2.60", "Hf5 | 1.30 3.20 0.16 | 0.07 -0.04 0.06 | 0.00 0.26 | 2.76 2.57", "O10 | 2.90 -0.92 -0.84 | -0.02 0.02 0.02 | 0.00 0.00 | -1.40 -1.41", "O11 | 2.34 4.03 1.85 | -0.02 0.15 0.04 | 0.00 0.04 | -1.41 -1.44", "Hf6 | 3.11 2.81 3.40 | 0.00 0.01 -0.09 | 0.00 0.16 | 2.77 2.68", "Hf7 | 0.79 5.28 2.84 | -0.01 0.01 0.01 | 0.00 0.02 | 2.79 2.77", "Hf8 | 3.50 5.77 0.66 | -0.01 -0.01 0.01 | 0.00 0.01 | 2.77 2.77"]}, "curves_in_HSE06": {"columns": "x | Q in u½Å | the cell's energy in eV above its own minimum, of C_O–Li_i(+3) | of C_O–Li_i(+2). Brackets mark a point that the curve leaves out, as one charge's electrons are changing their state there or before it, and a dash one that wasn't obtained.", "points": ["-1.70 | -5.14 | 2.604 | –", "-1.25 | -3.78 | 1.402 | –", "-0.82 | -2.48 | 0.601 | –", "-0.40 | -1.20 | 0.141 | (0.629)", "0.00 | 0.00 | 0.000 | (0.466)", "0.25 | 0.76 | 0.055 | 0.313", "0.50 | 1.51 | 0.221 | 0.154", "0.75 | 2.27 | 0.496 | 0.041", "1.00 | 3.02 | 0.880 | 0.000", "1.47 | 4.44 | 1.888 | 0.164", "1.89 | 5.70 | 3.090 | 0.616", "2.32 | 7.00 | 4.584 | 1.410", "2.76 | 8.34 | 6.356 | 2.606"]}, "host_crystal": {"primitive_cell_Å": ["5.1136 0.0000 -0.0068", "0.0000 5.1816 0.0000", "-0.8647 0.0000 5.2237"], "supercell_matrix": [[-1, 2, -1], [1, 2, 1], [2, -1, -1]], "nearest_image_Å": 12.4, "means_over_directions_in_r²SCAN": {"optical_permittivity": 4.55, "static_permittivity": 17.6, "mean_longitudinal_optical_phonon_meV": 83}, "masses_of_one_band_and_valley_in_HSE06": {"electron": {"density_of_states": 1.6, "harmonic_mean": 1.3}, "hole": {"density_of_states": 3.1, "harmonic_mean": 2.7}}}, "notes_on_the_results": {"notes_with_values_in_HSE06_unless_they_name_another_method": ["In C_O–Li_i(+3), C has left its site.", "C_O–Li_i(+3) is never the lowest charge (a negative U), by at least 0.05 eV: +5 and +1 are equal at 2.63 eV from the valence band's edge, though their lowest states and its own aren't all on one kind of site.", "In r²SCAN the search's lowest C_O–Li_i(+3) had a net spin of 2 μB, but that method's values here are at HSE06's spin.", "This C_O–Li_i(+2) lies 2.21 eV above the lowest that was found at that charge, and so is metastable. The level between the two charges' lowest states is at 2.63 eV from the valence band's edge.", "In C_O–Li_i(+2), C has left its site.", "C_O–Li_i(+2) is never the lowest charge (a negative U), by at least 0.05 eV: +5 and +1 are equal at 2.63 eV from the valence band's edge, though their lowest states and its own aren't all on one kind of site.", "In the search for starts this pair at +3 lay above its separated parts at every Fermi level, so there it isn't bound, and would last only while they can't move.", "In DD-r²SCAN the carrier changes its orbital on the defect between the minima. The curves keep to one orbital, so barriers beyond that change are less sure."]}, "run_times": ["HSE06 relaxation and search for lower electronic states in our DFT code, 4 runs (145 atoms): 31 to 110 s each on one H100.", "HSE06 in our DFT code: both charges' relaxations, the points of both curves, and the searches for lower electronic states (145 atoms): 227 s on one H100.", "HSE06 relaxation of the perfect supercell, and band edges in the primitive cell, in our DFT code (144 atoms): 19 s on one H200.", "HSE06 electron–phonon couplings with the band edges in our DFT code (145 atoms): 190 s on one H100.", "DD-r²SCAN in our DFT code: both charges' relaxations, the points of both curves, and the searches for lower electronic states (145 atoms): 344 s on one H100.", "DD-r²SCAN relaxation of the perfect supercell, and band edges in the primitive cell, in our DFT code (144 atoms): 17 s on one H200.", "HISS in our DFT code: both charges' relaxations, the points of both curves, and the searches for lower electronic states (145 atoms): 368 s on one H100.", "HISS relaxation of the perfect supercell, and band edges in the primitive cell, in our DFT code (144 atoms): 49 s on one H200.", "r²SCAN in our DFT code: both charges' relaxations, the points of both curves, and the searches for lower electronic states (145 atoms): 1,184 s on 32 vCPUs (AMD EPYC 9755).", "r²SCAN relaxation of the perfect supercell, and band edges in the primitive cell, in our DFT code (144 atoms): 20 s on 32 vCPUs (AMD EPYC)."]}